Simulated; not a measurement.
{"property": "capture of carriers at a defect's level", "host": "monoclinic HfO₂", "formula": "HfO2", "space_group": "P2_1/c", "defect": "Ba on a site of Hf next to Sc on a site of Hf", "symbol": "Ba_Hf–Sc_Hf", "level": "(-2/-3)", "series": ["Capture at the levels of Ba_Hf–Sc_Hf in monoclinic HfO₂", "Capture at the (-2/-3) level of Ba_Hf in monoclinic HfO₂, alone and with a neighbouring defect", "Capture at the (-2/-3) level of Sc_Hf in monoclinic HfO₂, alone and with a neighbouring defect"], "method": "Every value is calculated by DFT, and not measured, in our plane-wave PAW DFT code. Each is under its method's name: the screened hybrid HSE06; DD-r²SCAN, which is r²SCAN with a share of 1/ε∞ = 0.22 of unscreened exact exchange; the middle-range hybrid HISS; or plain r²SCAN, whose gap is too narrow. The cell has 144 sites, on r²SCAN's lattice, with one mean-value k-point and smooth cutoffs centred on 510 eV (HSE06 and HISS) and 540 eV (DD-r²SCAN and r²SCAN). Each charge's start came from a search of many sites, shapes and spins in r²SCAN and HSE06, on an earlier build. HSE06 relaxed those starts. To find two states that a downhill path joins, one charge's structure is then given the other charge and relaxed. Each method relaxed both states at those spins, and followed each along the line through the minima, with closed shells kept unpolarised. Lower electronic states were searched for at both minima's structures, and not at the other points. The points take a looser SCF tolerance than the default, which moved a test's energy by under 0.2 meV. Where the carrier leaves its orbital on the defect, the difference of the two curves is extended as a straight line. Levels have Kumagai and Oba's correction (Phys. Rev. B 89, 195205), and count from that method's own band edges. The ions beyond the cell are added, as a second vibration that a point charge displaces, to the relaxation energies, Huang–Rhys factors, light, barriers and cross-sections. Cross-sections follow Alkauskas, Yan and Van de Walle (Phys. Rev. B 90, 075202), on each method's anharmonic curves. All take HSE06's electron–phonon coupling with the bands within 26 meV of the edge, uncorrected for the cell's charge, and a point charge's Sommerfeld factor at HSE06's harmonic mean mass. That analysis is by our own code. There is no spin–orbit coupling, dispersion term, vibrational entropy or narrowing of the gap by vibrations.", "lab_check": {"result": "This kind missed most of the marks that were set before it was compared with measurements. Only its levels passed. The figures are HSE06's, mostly for Si, Ge and GaN, and no gate oxide or silicon nitride was checked.", "levels": "Passed in HSE06 and DD-r²SCAN, and missed in the other two. 55 of 57 were found, and missed by 0.13 eV on average (10% of the gap), and by up to 0.67. DD-r²SCAN's missed by 0.13, HISS's by 0.18 and r²SCAN's by 0.28. Differences within a host missed by 0.14 eV, which is 90% of their mean size, though those over 0.2 eV had the right sign in 93% of pairs. The only three in oxides (Ga₂O₃ and ZnO) were all about 0.4 eV too shallow (34 to 71% of their depth). HSE06's gaps of GaN and AlN are 8% too narrow, and the other hybrids' 5 to 16% too wide. Oxides' gaps may be further off.", "relaxation_energies": "Missed. 20 were too large by 0.17 eV on average (53% of the measured mean), as an offset and not a factor, and the other hybrids' were larger still. In GaN about 0.07 eV of that comes from how the measured ones are defined. Changes within a host were good to 28%, and those over 0.1 eV had the right sign in 96% of pairs. Ten phonon energies were 37% too low, largely as they leave out the ions beyond the cell.", "light": "Missed. All 16 energies were too low, by 0.45 eV on average (17%; DD-r²SCAN's missed by 12% and HISS's by 11%) and by up to 1.3 in ZnO, though changes over 0.2 eV within a host all had the right sign. Ten widths in GaN were within 11% on average, but their order was unreliable.", "cross_sections": "Missed badly. 30 of 44 got a value. The 16 that release under three times their relaxation energy were off by a median factor of 10, and by up to 10⁵. The other 14 were off by a median factor of about 6,000, and by up to 10¹⁰ or more, nearly all too low, as were all 7 at attractive centres.", "barriers": "Missed. The cross-sections' own had a value for only 11, which missed by 0.02 eV on average, or as much as their size. Of the 16 classical barriers on the curves, 8 were under 0.1 eV, and the rest were 0.12 to 2.3 eV. So a high barrier or a small cross-section here doesn't show that the real capture is slow."}, "known_error": "A random sample, of 69 levels of 25 defects, was repeated in HSE06 in a cell about twice as large, at one k-point. In gaps over 2 eV the levels moved by 0.3% of the gap on average, the relaxation energies by 1.5% of their mean and the barriers by 5% of theirs. In narrower gaps those were 1.3%, 7% and 27%, the last mostly in a few cases. Cross-sections typically moved under twofold, but at worst by over 10⁵ (in Ge). By the later, fuller set of those repeats, about one in nine distances between the minima, and one in seven Huang–Rhys factors, moved by 10% or more. Searching 26 crossings in all coordinates changed their barriers by about 20% of their mean, and lowered 5 by over 0.1 eV. In a small cell, VASP's HSE06 repeated 172 sums of the two relaxation energies to 0.3% of their mean in the wider gaps, and to 0.5% in the narrower. In one more it ended in another electronic state, and was 55% higher. A barrier that rests on an extended curve is rough. Searching 61 defects again, with three times the random moves, found a lower state at 7 of their 183 stable charges (4%).", "definitions": "Q is the mass-weighted distance along the straight line from the higher charge's minimum (x = 0) to the lower's (x = 1). A charge's relaxation energy is its energy at the other's structure above its own minimum. Its phonon energy is from the cell's curvature along Q about that minimum, and its Huang–Rhys factor counts the phonons in its relaxation. A barrier on the curves is the least classical energy at which the two states meet, with the carrier at its band's edge. Tunnelling or a crossing off the line can make a real activation energy far lower, and a repulsive centre's field adds to it. Marcus's is (released − λ)²/4λ, for the mean relaxation energy λ, where the two are within twofold. A capture is inverted if it releases more than the final charge's relaxation energy. Light's energies are vertical ones, between the level and that band's edge. They're given where they lie in the gap and both charges keep the carrier on the defect, and don't show that it glows. A width is at half height, for a Gaussian. It takes one vibration along the line for all those in the cell, and so is narrower than they would give wherever soft and stiff ones both take part. A cross-section is for direct capture by many phonons alone, into one final structure, and is the coefficient over √(3kT/m), with the density-of-states mass. It leaves out capture through excited or hydrogen-like states, other vibrations, Auger capture and light, so a real one can be far larger. The carrier is taken to be in its band, though many oxides trap holes by themselves. A host's atom between the sites, with an empty site beside it, has sometimes just swung aside by about 1 Å, with its bonds whole. A small v is a vacancy.", "notes_with_values_in_HSE06_unless_they_name_another_method": ["In this host HSE06 traps a hole with no defect, about 0.11 eV from its band's edge. So a defect binds one only by as much as its level is deeper than that.", "Some of these results are doubtful; see the notes after them."], "band_gap_eV": {"HSE06": 5.72, "DD-r²SCAN": 6.58, "HISS": 6.58, "r²SCAN": 4.59}, "level_above_valence_band_eV": {"HSE06": 2.12, "DD-r²SCAN": 2.59, "HISS": 2.61, "r²SCAN": 1.44}, "distance_between_the_minima_u½Å": {"HSE06": 3.63, "DD-r²SCAN": 3.61, "HISS": 3.54, "r²SCAN": 3.6}, "longest_move_of_an_atom_Å": {"HSE06": 0.23, "DD-r²SCAN": 0.23, "HISS": 0.23, "r²SCAN": 0.23}, "part_of_each_relaxation_energy_from_ions_beyond_the_cell_eV": 0.28, "states": [{"charge": -2, "net_spin_μB": 1, "structure_in_HSE06": "One Sc lies on a 7-fold site of Hf, with 7 O at 2.01 to 2.80 Å. One Ba lies 0.44 Å from a 7-fold site of Hf, with 8 O at 2.36 to 3.22 Å. Those two atoms are 3.66 Å apart. Of the host's other atoms, these have drawn together: O–Hf from 3.57 to 2.80 Å.", "relaxation_energy_eV": {"HSE06": 1.25, "DD-r²SCAN": 1.32, "HISS": 1.39, "r²SCAN": 0.98}, "phonon_energy_meV": {"HSE06": 27, "DD-r²SCAN": 28, "HISS": 30, "r²SCAN": 24}, "Huang_Rhys_factor": {"HSE06": 39.0, "DD-r²SCAN": 40.0, "HISS": 41.0, "r²SCAN": 32.0}}, {"charge": -3, "net_spin_μB": 0, "structure_in_HSE06": "One Sc lies on a 7-fold site of Hf, with 7 O at 1.93 to 2.73 Å. One Ba lies on a 7-fold site of Hf, with 7 O at 2.35 to 2.64 Å. Those two atoms are 3.71 Å apart.", "relaxation_energy_eV": {"HSE06": 1.57, "DD-r²SCAN": 1.63, "HISS": 1.71, "r²SCAN": 1.41}, "phonon_energy_meV": {"HSE06": 28, "DD-r²SCAN": 28, "HISS": 29, "r²SCAN": 27}, "Huang_Rhys_factor": {"HSE06": 50.0, "DD-r²SCAN": 51.0, "HISS": 52.0, "r²SCAN": 46.0}}], "electron_capture": {"reaction": "Ba_Hf–Sc_Hf(-2) + e⁻ → Ba_Hf–Sc_Hf(-3)", "centre": "repulsive", "energy_released_eV": {"HSE06": 3.6, "DD-r²SCAN": 3.99, "HISS": 3.96, "r²SCAN": 3.15}, "Marcus's_barrier_eV": {"HSE06": 0.85, "DD-r²SCAN": 1.07, "HISS": 0.94, "r²SCAN": 0.8}, "emitted_light_eV": {"HSE06": 2.03, "DD-r²SCAN": 2.36, "HISS": 2.25, "r²SCAN": 1.74}, "its_width_at_0_K_eV": {"HSE06": 0.61, "DD-r²SCAN": 0.62, "HISS": 0.64, "r²SCAN": 0.57}, "absorbed_light_that_frees_the_carrier_eV": {"HSE06": 4.85, "DD-r²SCAN": 5.31, "HISS": 5.36, "r²SCAN": 4.13}, "direct_multiphonon_cross_section_at_300_K_cm²": {"HSE06": "under 1e-24", "DD-r²SCAN": "under 1e-24", "HISS": "under 1e-24", "r²SCAN": 6.9e-24}, "in_HSE06": {"coupling_eV_per_u½Å": 0.014, "coupling_taken_at": "Ba_Hf–Sc_Hf(-3)", "Sommerfeld_factor_at_300_K": 0.00016}}, "hole_capture": {"reaction": "Ba_Hf–Sc_Hf(-3) + h⁺ → Ba_Hf–Sc_Hf(-2)", "centre": "attractive", "energy_released_eV": {"HSE06": 2.12, "DD-r²SCAN": 2.59, "HISS": 2.61, "r²SCAN": 1.44}, "barrier_rests_on_an_extended_curve_in": "HSE06, DD-r²SCAN, HISS and r²SCAN", "Marcus's_barrier_eV": {"HSE06": 0.09, "DD-r²SCAN": 0.21, "HISS": 0.18, "r²SCAN": 0.01}, "emitted_light_eV": {"HSE06": 0.87, "DD-r²SCAN": 1.27, "HISS": 1.22, "r²SCAN": 0.46}, "its_width_at_0_K_eV": {"HSE06": 0.47, "DD-r²SCAN": 0.49, "HISS": 0.51}, "absorbed_light_that_frees_the_carrier_eV": {"HSE06": 3.69, "DD-r²SCAN": 4.22, "HISS": 4.32, "r²SCAN": 2.85}, "doubts_on_the_cross_section": "The coupling along the line is very weak, as it is where symmetry forbids it, so other vibrations, or a band just past the edge, may carry the capture. With the coupling at Ba_Hf–Sc_Hf(-3) instead, HSE06 gives 5.9e-19 cm². An attractive centre often captures much faster through its hydrogen-like states.", "direct_multiphonon_cross_section_at_300_K_cm²": {"HSE06": 6.6e-17, "DD-r²SCAN": 2.4e-19, "HISS": 1.1e-18, "r²SCAN": 1.3e-15}, "its_range_among_the_hybrids_in_decades": 2.4, "in_HSE06": {"coupling_eV_per_u½Å": 0.002, "coupling_taken_at": "Ba_Hf–Sc_Hf(-2)", "Sommerfeld_factor_at_300_K": 45.0, "coefficient_at_300_K_cm³_per_s": 4.4e-10, "cross_section_cm²": {"150 K": 4.1e-17, "450 K": 1.2e-16}, "its_activation_energy_near_300_K_eV": 0.03}}, "agreement_between_methods": {"the_level_lies": {"in the gap's lower half": "HSE06, DD-r²SCAN, HISS and r²SCAN"}, "the_lower_barrier_on_the_curves_is": {"the hole's": "HSE06, DD-r²SCAN, HISS and r²SCAN"}, "the_electron's_capture_is": {"inverted": "HSE06, DD-r²SCAN, HISS and r²SCAN"}, "the_hole's_capture_is": {"inverted": "HSE06, DD-r²SCAN, HISS and r²SCAN"}, "range_of_λ_among_the_hybrids_as_percent_of_its_mean": 9}, "atoms_in_HSE06": {"orbital_that_takes_the_carrier": "By Löwdin's projections at x = 0.5 and one k-point, which can make like atoms differ, it has 44% on O1 (mostly p) and 37% on O13 (mostly p), and 2% on the half of the atoms that is furthest from the defect.", "bonds_and_near_distances_that_change_most_Å_from_-2_to_-3": ["O1–O13 2.04 → 2.37", "O4–Ba1 3.217 → 3.417", "O1–Hf2 2.799 → 2.939", "O3–Sc1 2.079 → 2.193", "O2–Ba1 3.468 → 3.579", "Hf3–O13 2.099 → 1.996", "Hf1–O14 2.076 → 2.160"], "columns": "atom | place at x = 0, in Å from the defect's middle | move to x = 1, in Å | moments at x = 0 and 1, in μB | Bader charges likewise", "nearest_atoms": ["Sc1 | -1.30 -1.27 0.24 | 0.02 0.11 -0.10 | 0.00 0.00 | 2.16 2.15", "Ba1 | 1.30 1.27 -0.24 | 0.15 0.06 -0.02 | 0.04 0.00 | 1.57 1.54", "O1 | -0.90 0.41 -0.79 | 0.21 0.06 0.07 | 0.48 0.00 | -1.07 -1.35", "O2 | 0.55 -2.07 0.34 | -0.01 -0.01 0.00 | 0.00 0.00 | -1.38 -1.38", "O3 | -2.41 -2.67 1.30 | 0.01 0.01 -0.02 | 0.00 0.00 | -1.41 -1.41", "O4 | -0.44 -0.34 1.93 | -0.04 -0.04 0.05 | 0.00 0.00 | -1.37 -1.37", "O5 | -1.98 -2.50 -1.36 | 0.01 -0.01 -0.01 | 0.00 0.00 | -1.42 -1.42", "O6 | -2.89 0.04 1.10 | 0.00 0.01 -0.01 | 0.00 0.00 | -1.42 -1.42", "O7 | 0.45 3.38 0.36 | 0.01 0.01 0.01 | 0.00 0.00 | -1.34 -1.34", "O8 | 2.49 -0.14 1.28 | 0.01 -0.01 0.02 | 0.00 0.00 | -1.39 -1.39", "O9 | 0.77 2.19 -2.53 | 0.00 0.01 0.00 | 0.00 0.00 | -1.35 -1.35", "O10 | 2.88 -0.19 -1.62 | 0.04 -0.02 -0.02 | 0.00 0.00 | -1.39 -1.39", "O11 | 2.82 2.66 1.41 | 0.04 0.03 0.03 | 0.00 0.00 | -1.40 -1.40", "O12 | 3.27 2.71 -1.45 | 0.05 0.03 -0.03 | 0.00 0.00 | -1.40 -1.40", "O13 | -2.66 0.13 -1.77 | -0.10 -0.05 -0.01 | 0.43 0.00 | -1.11 -1.38", "Hf1 | -0.91 1.14 -2.72 | -0.01 -0.06 0.13 | 0.00 0.00 | 2.73 2.73", "Hf2 | -3.43 1.53 -0.36 | 0.00 -0.05 -0.04 | 0.00 0.00 | 2.78 2.77", "Hf3 | -3.09 -1.52 -3.00 | -0.02 0.05 0.01 | 0.01 0.00 | 2.75 2.74", "O14 | -1.56 2.61 -4.03 | 0.00 -0.02 0.03 | 0.00 0.00 | -1.41 -1.41"]}, "curves_in_HSE06": {"columns": "x | Q in u½Å | the cell's energy in eV above its own minimum, of Ba_Hf–Sc_Hf(-2) | of Ba_Hf–Sc_Hf(-3). Brackets mark a point that the curve leaves out, as one charge's electrons are changing their state there or before it, and a dash one that wasn't obtained.", "points": ["-1.33 | -4.84 | 2.621 | (7.292)", "-1.01 | -3.68 | 1.425 | 5.647", "-0.69 | -2.51 | 0.623 | 3.927", "-0.36 | -1.31 | 0.159 | 2.467", "0.00 | 0.00 | 0.000 | 1.290", "0.25 | 0.91 | 0.070 | 0.711", "0.50 | 1.81 | 0.266 | 0.310", "0.75 | 2.72 | 0.571 | 0.076", "1.00 | 3.63 | 0.965 | 0.000", "1.34 | 4.86 | (1.545) | 0.134", "1.72 | 6.23 | – | 0.595", "2.10 | 7.63 | – | 1.397", "2.51 | 9.11 | – | 2.600"]}, "host_crystal": {"primitive_cell_Å": ["5.1136 0.0000 -0.0068", "0.0000 5.1816 0.0000", "-0.8647 0.0000 5.2237"], "supercell_matrix": [[-1, 2, -1], [1, 2, 1], [2, -1, -1]], "nearest_image_Å": 12.4, "means_over_directions_in_r²SCAN": {"optical_permittivity": 4.55, "static_permittivity": 17.6, "mean_longitudinal_optical_phonon_meV": 83}, "masses_of_one_band_and_valley_in_HSE06": {"electron": {"density_of_states": 1.6, "harmonic_mean": 1.3}, "hole": {"density_of_states": 3.1, "harmonic_mean": 2.7}}}, "notes_on_the_results": {"notes_with_values_in_HSE06_unless_they_name_another_method": ["Ba_Hf–Sc_Hf(-2) is never the lowest charge (a negative U), by at least 0.01 eV: -1 and -3 are equal at 2.13 eV from the valence band's edge.", "In the search for starts this pair at -3 lay above its separated parts at every Fermi level, so there it isn't bound, and would last only while they can't move."]}, "run_times": ["HSE06 relaxation and search for lower electronic states in our DFT code, 3 runs (144 atoms): 30 to 39 s each on one H100.", "HSE06 in our DFT code: both charges' relaxations, the points of both curves, and the searches for lower electronic states (144 atoms): 211 s on one H100.", "HSE06 relaxation of the perfect supercell, and band edges in the primitive cell, in our DFT code (144 atoms): 19 s on one H200.", "HSE06 electron–phonon couplings with the band edges in our DFT code (144 atoms): 163 s on one H100.", "DD-r²SCAN in our DFT code: both charges' relaxations, the points of both curves, and the searches for lower electronic states (144 atoms): 279 s on one H100.", "DD-r²SCAN relaxation of the perfect supercell, and band edges in the primitive cell, in our DFT code (144 atoms): 17 s on one H200.", "HISS in our DFT code: both charges' relaxations, the points of both curves, and the searches for lower electronic states (144 atoms): 285 s on one H100.", "HISS relaxation of the perfect supercell, and band edges in the primitive cell, in our DFT code (144 atoms): 49 s on one H200.", "r²SCAN in our DFT code: both charges' relaxations, the points of both curves, and the searches for lower electronic states (144 atoms): 1,174 s on 32 vCPUs (Intel Xeon 6975P-C).", "r²SCAN relaxation of the perfect supercell, and band edges in the primitive cell, in our DFT code (144 atoms): 20 s on 32 vCPUs (AMD EPYC)."]}